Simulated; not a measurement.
{"formula": "YScGa4", "space_group": "Immm", "property": "plasma frequency and Fermi velocity", "method": {"name": "r²SCAN", "program": "The DFT code and BoltzTraP2 26.3.1", "known_error": "In our tests on 28 metals, its plasma frequencies missed the measured ones by 13% in the median and were mostly too high, most of all in the magnets Fe and FeSn, at 1.7 and 2.6 times the measured."}, "notes": ["BoltzTraP2 interpolated the bands from 6141 irreducible k-points. The sums over the Fermi surface are at 300 K, without spin–orbit coupling. The plasma frequency is Drude's, unscreened. All electrons are taken to have one mean free path λ, which isn't calculated. Correlations that make electrons heavier are left out."], "caution": "The crystal's structure or ground state is in some doubt; see the notes after the results.", "values": {"plasma_frequency_eV": 4.63, "rms_fermi_velocity_1e5_m_per_s": 6.43, "resistivity_times_mean_free_path_1e-16_ohm_m2": 15.3, "lowest_plasma_frequency_eV": 3.89, "highest_plasma_frequency_eV": 4.97, "resistivity_times_mean_free_path_along_best_axis_1e-16_ohm_m2": 13.6, "resistivity_times_mean_free_path_along_worst_axis_1e-16_ohm_m2": 19.9}, "structure": {"cell": {"a": 4.13, "b": 7.971, "c": 7.186}, "sites": [["Y", "2a", 0, 0, 0], ["Sc", "2d", 0.5, 0, 0.5], ["Ga", "8l", 0, 0.2437, 0.3339]], "relaxed_in": "r²SCAN", "starting_structure": "a calculated one from the Alexandria database"}, "ground_state": {"method": "r²SCAN", "program": "dft", "energy_above_hull_meV_per_atom": 40, "magnetic_order": "none"}, "notes_on_the_results": {"notes": ["The plasma frequency is 4.97 eV along a, 4.95 along c and 3.89 along b, with a root mean square of 4.63. On their own k-mesh, these sums have 0.39 states per eV and atom at the Fermi level.", "The resistivity times λ is 13.6 × 10⁻¹⁶ Ω m² along a, 13.9 along c and 19.9 along b, with a harmonic mean of 15.3.", "The remaining notes are on the crystal's structure and ground state.", "The crystal's relaxation moved far from the starting structure."]}, "run_times": {"this_property": ["r²SCAN single point with band energies (6 atoms, 360 k-points, bands at 120 k-points): 18 s on 4 vCPUs (AMD EPYC).", "r²SCAN single point with band energies, 9 runs (6 atoms, 360 k-points): from 8 s (bands at 350 k-points) to 24 s (bands at 3,071 k-points) on 16 vCPUs (AMD EPYC), summing to 2.0 min.", "BoltzTraP2, band interpolation and Boltzmann transport, 4 runs (6 atoms): from 5 s (4 bands, 120 irreducible k-points) to 26 s (5 bands, 2,178 irreducible k-points) on 4 vCPUs (Intel Xeon), summing to 47 s.", "BoltzTraP2, band interpolation and Boltzmann transport (6 atoms, 5 bands, 6,141 irreducible k-points): 2.3 min on 32 vCPUs (AMD EPYC).", "Together these used 1.8 vCPU-hours."]}}